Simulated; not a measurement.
{"formula": "Sr2SiS8O28", "space_group": "P2_1/c", "property": "elastic stiffness", "method": {"name": "r²SCAN, from the stresses under strains of about 1% with the atoms relaxed, at 0 K", "program": "dft", "known_error": "In our tests of r²SCAN on semiconductors and insulators without moments, the bulk modulus was typically 6% from the measured one (167 crystals), and the shear modulus 4%, mostly too high (57)."}, "notes": ["The constants are the independent ones, in Voigt's notation, with x along a and y in the plane of a and b.", "The first three moduli are a polycrystal's, as Hill's means of Reuss's and Voigt's bounds, and they give the sound speeds and the Debye temperature. The hydrostatic bulk modulus is a single crystal's, in the limit of zero pressure. The minimum conductivity is Cahill's estimate of what vibrations alone would carry in the same solid fully disordered, at high temperature, and isn't the crystal's.", "An elastically stable crystal can still have unstable vibrations.", "The remaining notes are on the crystal's structure and ground state.", "The gap in r²SCAN is typically 20 to 30% too narrow, by our tests."], "values": {"bulk_modulus_GPa": 23.7, "shear_modulus_GPa": 14.9, "young_modulus_GPa": 36.9, "poisson_ratio": 0.24, "elastically_stable": true, "elastic_constants_GPa": {"C11": 42.6, "C12": 14.1, "C13": 11.5, "C22": 45.5, "C23": 17.0, "C33": 44.5, "C44": 18.1, "C55": 14.2, "C66": 13.1, "C15": -4.4, "C25": -3.2, "C35": -2.3, "C46": -0.5}, "density_g_per_cm3": 2.71, "hydrostatic_bulk_modulus_GPa": 23.3, "bulk_modulus_bounds_GPa": [23.3, 24.2], "shear_modulus_bounds_GPa": [14.7, 15.1], "universal_anisotropy_index": 0.17, "bulk_over_shear_modulus": 1.6, "young_moduli_along_x_y_z_GPa": [36.5, 36.5, 37.1], "linear_compressibilities_along_x_y_z_per_TPa": [16.7, 12.3, 14.0], "longitudinal_sound_speed_km_per_s": 4.01, "transverse_sound_speed_km_per_s": 2.34, "mean_sound_speed_km_per_s": 2.6, "debye_temperature_K": 319, "minimum_lattice_thermal_conductivity_W_per_m_K": 0.82}, "structure": {"cell": {"a": 7.032, "b": 13.016, "c": 13.342, "beta": 114.25}, "sites": [["Sr", "4e", 0.3558, 0.1355, 0.6592], ["Si", "2a", 0, 0, 0], ["S", "4e", 0.1266, 0.716, 0.5874], ["S", "4e", 0.1838, 0.5294, 0.8935], ["S", "4e", 0.2612, 0.0829, 0.2257], ["S", "4e", 0.2735, 0.1469, 0.9403], ["O", "4e", 0.0374, 0.0461, 0.6586], ["O", "4e", 0.041, 0.7008, 0.013], ["O", "4e", 0.0409, 0.1866, 0.8607], ["O", "4e", 0.0808, 0.0221, 0.1424], ["O", "4e", 0.1348, 0.6192, 0.527], ["O", "4e", 0.2103, 0.0813, 0.3291], ["O", "4e", 0.2296, 0.058, 0.0008], ["O", "4e", 0.2452, 0.1892, 0.196], ["O", "4e", 0.2647, 0.0073, 0.5046], ["O", "4e", 0.308, 0.6049, 0.869], ["O", "4e", 0.3158, 0.7309, 0.682], ["O", "4e", 0.3577, 0.1133, 0.8657], ["O", "4e", 0.3791, 0.2271, 0.0156], ["O", "4e", 0.4553, 0.0323, 0.2482]], "relaxed_in": "r²SCAN", "starting_structure": "a calculated one from the Materials Project"}, "ground_state": {"method": "r²SCAN", "program": "dft", "energy_above_hull_meV_per_atom": 0, "magnetic_order": "none"}, "run_times": {"this_property": ["r²SCAN relaxation in a fixed cell for the elastic constants, 9 runs (78 atoms, 20 k-points): from 45 s (4 steps) to 2.6 min (10 steps) on 16 vCPUs (AMD EPYC), summing to 17 min."]}}